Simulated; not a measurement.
{"property": "adsorption energy", "adsorbate": "H2O2", "adsorbate_name": "hydrogen peroxide", "adsorbate_formula": "H2O2", "surface": "α-quartz SiO₂(0001) with 9.7 geminal silanols per nm²", "series": ["Adsorption of oxidants on α-quartz SiO₂(0001) with 9.7 geminal silanols per nm², changing the oxidant", "Adsorption of H2O2 on hydroxylated SiO₂, changing its form and face"], "definition": "The energy of the slab with one adsorbate, less those of the relaxed clean slab and the free adsorbate, so that a negative one means binding. It has no zero-point, thermal or spin–orbit term.", "method": "Plane-wave PAW DFT, with a dipole correction and Gaussian smearing of 0.01 eV, extrapolated to none. r²SCAN+rVV10 relaxed the slabs at a cutoff of 570 eV with the Γ point. rev-vdW-DF2, RPBE-D3, HSE06-D3 and ωB97M-V are self-consistent single points on those structures, at 510 eV (570 for ωB97M-V). D3 is the dftd3 library's, with zero damping for RPBE and Becke–Johnson damping for HSE06. The free adsorbate is in a box, at Γ. The DFT code's cutoffs are the middle of a smooth edge, and its single points have its search for lower electronic states. The slab's runs have no spin, and that with the adsorbate was tested for a magnetic state.", "slab": "The slab was cut from the bulk crystal, with five planes of Si. Its lowest layers are held at the bulk's places, and their cut bonds are capped with OH. Its top was annealed with the learned potential PET-MAD-S 1.6, and r²SCAN+rVV10 then chose among several forms. Its cell has 35 Si, 84 O and 28 H, and one adsorbate on one side, which is 0.70 per nm².", "search": "The learned potential PET-MAD with D3 proposed poses from 80 starts and 48 further moves. DFT took a few steps in 10 trials, and went on to relax 4. The search was for the whole molecule, and didn't look for its reactions, whose products may lie much lower. Starts were put in contact, so a barrier may lie between the gas and a structure here.", "known_errors": "Against 14 measured energies of small molecules on hydroxylated silica, r²SCAN+rVV10 failed our check. It missed them by 0.51 eV on average (95% of their mean), mostly binding too strongly, and changes between like cases by 0.30 eV (326%). The other methods' errors in the energies were 83% in rev-vdW-DF2, 78% in RPBE-D3, 101% in HSE06-D3 and 93% in ωB97M-V. All but one of those cases set a powder against the best site of a small patch of glass, which has deep hollows and strained Si. They leave out additions across a Si–O bond, by a rule made after the first results. On quartz, the one crystal, r²SCAN+rVV10's error was 5%. In 76 adsorptions of molecules on silicon and, less often, its oxide and nitride, mostly weak ones, the mean differences from our values corrected to CCSD(T) were 8% (0.05 eV) for r²SCAN+rVV10, 10% for rev-vdW-DF2, 12% for ωB97M-V, 15% for RPBE-D3 and 17% for HSE06-D3. In 70 random cases, two searches that were at least as thorough as this one differed by over 0.05 eV in five (by up to 1.2 eV, or about 50%), and in a sixth only one of them found a minimum with the molecule whole. So a lower structure is missed in a few per cent or more. In 25 cases, 1.3 to 2 times the area moved the energy by 0.02 eV on average (1%), and 0.19 at most. In 27 cases on nine crystalline faces, a slab half as thick again moved it by 0.01 eV on average (1%) and 0.08 at most, but on rutile TiO₂(110) the thickness moved it by up to 0.3 eV (12%).", "adsorption_energy_eV": {"r²SCAN+rVV10": -0.63, "rev-vdW-DF2": -0.56, "RPBE-D3": -0.41, "HSE06-D3": -0.55, "ωB97M-V": -0.52}, "agreement": "The 5 functionals agree on the sign. They span 0.22 eV, or 35% of r²SCAN+rVV10's value.", "log10_of_the_desorption_rate_per_s": {"about": "Only an estimate, which takes the binding energy for the barrier. Its prefactor of 1e15 per second is assumed, and could be off by two or three powers of ten. Each 0.1 eV of error in the energy is about another, and r²SCAN+rVV10 mostly binds too strongly, so the true rate is probably higher, and may lie outside the range. A reaction may come first.", "150 °C": {"r²SCAN+rVV10": 7, "range_over_the_functionals": [7, 10]}, "300 °C": {"r²SCAN+rVV10": 9, "range_over_the_functionals": [9, 11]}}, "in_r²SCAN+rVV10": {"geometry": {"about": "A bond here is a distance within 0.4 Å of the sum of two covalent radii, or 0.3 Å with H.", "binding": "No atom of it is within bonding distance of the surface. It donates 1 hydrogen bond and accepts 1 hydrogen bond.", "hydrogen_bonds_ang": [{"surface O–H···O": 1.67}, {"adsorbate O–H···O": 1.7}], "height_of_its_lowest_O_over_the_outermost_O_ang": 1.51, "its_most_changed_bonds_free_and_adsorbed_ang": {"O–H": [[0.965, 0.99], [0.966, 0.967]], "O–O": [[1.451, 1.453]]}, "largest_move_in_the_slab_but_for_H_ang": {"O": 0.37}, "shortest_distance_to_its_periodic_images_ang": 10.82}, "parts_of_the_energy_eV": {"straining_the_slab": 0.27, "straining_the_adsorbate": 0.01, "joining_the_two_in_those_shapes": -0.91}, "rVV10's_term_within_the_whole_eV": -0.13, "bader_charges_e": {"net_on_the_adsorbate's_atoms": 0.01, "at_its_closest_bonds_before_and_after": {"surface H (which had bonds to 1 O)": [0.64, 0.66], "adsorbate O (which had bonds to 1 H and 1 O)": [-0.57, -0.63], "adsorbate H (which had bonds to 1 O)": [0.57, 0.64], "surface O (which had bonds to 1 H and 1 Si)": [-1.5, -1.5]}}, "dipole_of_the_free_adsorbate_debye": 1.75, "shift_of_the_vacuum_level_on_adsorption_eV": -0.23, "vibrations": {"about": "Harmonic and unscaled. The slab is fixed. Modes against the surface are rough, and those under 100 cm⁻¹ aren't listed.", "free_per_cm": [3758, 3757, 1439, 1333, 942, 377], "adsorbed_per_cm": [3750, 3294, 1513, 1371, 947, 826, 248, 213, 195, 110, 105], "change_of_zero_point_energy_on_adsorption_eV": 0.06}, "structure": {"about": "In Å, from the slab's nearest atom, with z along the outward normal.", "cell_ang": [[12.878, 0.0, 0.0], [-6.439, 11.153, 0.0], [0.0, 0.0, 26.0]], "adsorbate": ["O -1.17 -0.74 0.93", "O -0.78 -2.09 0.59", "H -1.91 -0.59 0.30", "H -1.12 -2.57 1.36"], "nearest_atoms_of_the_slab": ["H 0.00 0.00 0.00", "O -2.98 -0.31 -1.00", "H -3.36 -1.22 -1.06", "O 0.63 0.37 -0.67", "H 1.60 -2.73 -0.88", "O -1.24 -2.89 -2.29", "O -3.47 -2.92 -0.85", "Si -3.48 1.00 -1.81", "H 0.26 -4.65 -0.82", "O 2.05 -1.90 -1.12", "Si -2.48 -3.80 -1.81", "O 1.22 -4.49 -0.79", "Si 1.32 -0.60 -1.76", "O -1.75 -5.02 -1.05", "O -2.15 1.80 -2.27", "O -4.36 1.99 -0.84", "H -4.42 -3.16 -0.88", "H 0.77 2.05 -0.85", "O 0.28 -0.92 -2.97"]}}, "orbital_levels_from_the_vacuum_eV": {"about": "A thin slab's edges differ from a thick crystal's, and may be those of either face. An empty level within 1.2 eV of the vacuum is left out.", "r²SCAN+rVV10": {"clean_slab_over_the_whole_zone": {"highest_filled": -8.37, "lowest_empty": -1.91}, "free_adsorbate": {"highest_filled": -6.84}, "with_the_adsorbate_on_the_mesh": {"highest_filled": -7.57, "lowest_empty": -1.67, "shares_of_those_on_the_adsorbate": [0.88, 0.03]}}, "HSE06": {"clean_slab_over_the_whole_zone": {"highest_filled": -9.29, "lowest_empty": -1.64}, "free_adsorbate": {"highest_filled": -7.98}, "with_the_adsorbate_on_the_mesh": {"highest_filled": -8.62, "lowest_empty": -1.4, "shares_of_those_on_the_adsorbate": [0.85, 0.02]}}}, "runs_below": "They are those on the slab with its adsorbate, and any that ran out of memory. The references' had like inputs, and are left out with their warnings. The first steps were stopped after six on purpose, which the DFT code can call a failure.", "run_times": ["search for poses with the learned potential PET-MAD-S 1.6.0 and D3 (151 atoms): 1,786 s on 16 vCPUs (AMD EPYC).", "r²SCAN+rVV10 first steps from several poses in the DFT code, 3 runs (151 atoms): 146 to 255 s each on 8 vCPUs (AMD EPYC).", "r²SCAN+rVV10 relaxation, 3 runs (151 atoms): 66 to 129 s each on 8 vCPUs (AMD EPYC).", "r²SCAN+rVV10 forces at displaced structures, for vibrations, in the DFT code (151 atoms): 590 s on 8 vCPUs (AMD EPYC).", "r²SCAN+rVV10 single point (151 atoms): 183 s on 8 vCPUs (AMD EPYC).", "rev-vdW-DF2 and RPBE single points (151 atoms): 36 s on 8 vCPUs (AMD EPYC).", "HSE06 single point (151 atoms): 13 s on one H200.", "ωB97M-V single point (151 atoms): 23 s on one H200."]}